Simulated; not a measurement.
{"formula": "La2NbO5", "space_group": "Pnma", "property": "magnetic ground state among collinear orders", "method": {"name": "r²SCAN", "program": "dft", "known_error": "On oxides and halides that come out as metals without a U in our tests, it told rightly whether a magnet has a net moment or is an antiferromagnet in 25 of 44, and gave moments to 32 of 38 that have no magnetic order. Its competing phases and elements may have used one too. Put on one zero, their energies agreed within 0.13 meV per atom in nine of ten, but about one magnetic run in fifty ended in another state."}, "notes": ["The moments are spins alone, and a site's is that within a sphere whose radius is about 0.4 of its atom's shortest bond.", "A label such as O1 counts that element's sites, in the structure's order.", "The polarisation is averaged over about 0.1 eV.", "Without a U, r²SCAN can turn an insulating oxide or halide with moments into a metal.", "r²SCAN can give a metal moments that are too large, or that the real one lacks, and can choose the wrong order."], "caution": "Some of these results are doubtful; see the notes after them.", "values": {"magnetic_order": "ferromagnetic", "kind_of_order_is_decided_in_this_method": false, "net_moment_μB_per_formula_unit": 1.0, "magnetisation_T": 0.091, "site_moments_μB": {"Nb": 0.28, "O1": 0.04, "O3": 0.03}, "spin_polarisation_at_fermi_level_percent": 100, "whole_band_gap_of_the_insulating_spin_eV": 3.83, "list_of_orders": [{"order": "parallel spins", "energy_meV_per_magnetic_atom": 0}, {"order": "spins opposed in none of the Nb–Nb pairs at 3.98 Å, none at 5.32 Å and half at 6.24 Å", "energy_meV_per_magnetic_atom": 1.4}, {"order": "spins opposed in none of the Nb–Nb pairs at 3.98 Å, none at 5.32 Å and all at 6.24 Å", "energy_meV_per_magnetic_atom": 3.5}, {"order": "spins opposed in none of the Nb–Nb pairs at 3.98 Å, 1/4 at 5.32 Å and half at 6.24 Å", "energy_meV_per_magnetic_atom": 10.6}, {"order": "spins opposed in all of the Nb–Nb pairs at 3.98 Å, half at 5.32 Å and half at 6.24 Å", "energy_meV_per_magnetic_atom": 47}]}, "structure": {"cell": {"a": 11.217, "b": 3.98, "c": 11.443}, "sites": [["La", "4c", 0.0984, 0.25, 0.2218], ["La", "4c", 0.1278, 0.25, 0.5717], ["Nb", "4c", 0.1832, 0.25, 0.881], ["O", "4c", 0.0397, 0.25, 0.7915], ["O", "4c", 0.2333, 0.25, 0.0442], ["O", "4c", 0.2633, 0.25, 0.3826], ["O", "4c", 0.2818, 0.25, 0.7382], ["O", "4c", 0.4969, 0.25, 0.0964]], "relaxed_in": "r²SCAN", "starting_structure": "a calculated one from the Alexandria database"}, "ground_state": {"method": "r²SCAN", "program": "dft", "energy_above_hull_meV_per_atom": 91}, "notes_on_the_results": {"notes": ["By their coarse meshes of k-points, the list's energies can be several meV off.", "The magnetic order is undecided, since the lowest states are too close to rank with confidence. The values are for one of them. The pairs that O bridges at over 140° are Nb–O–Nb at 3.98 Å (146°).", "This is the lowest state found from 12 collinear starts. The list's distances and energies, per Nb, are from rougher runs with fewer k-points, on the structure relaxed from parallel spins. Most of the moment lies outside the spheres of the atoms that count as magnetic, so these energies aren't couplings between those atoms' spins. The list leaves out further states, from +19.7 up.", "It is a half-metal, with its gap in the minority spin."]}}